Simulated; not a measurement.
{"formula": "Bi2S3", "space_group": "R-3m", "property": "Seebeck coefficient against doping and temperature", "of": {"carriers": "holes"}, "method": {"name": "Boltzmann equation at a constant relaxation time, on r²SCAN's bands with spin–orbit coupling and without rVV10", "program": "The DFT code and BoltzTraP2 26.3.1", "known_error": "In our tests on 18 doped crystals with gaps under 1 eV in r²SCAN, it missed 76 measured coefficients by 24 μV/K in the median, and nine in ten by under 100. Our checks add no k-points between the lines that a note describes, so a value can occasionally be off by several times what they show, above all where many bands cross near an edge, as in a supercell."}, "notes": ["The undoped values hang on the gap, and the coefficient above all on the assumption that electrons and holes have the same relaxation time. At 300 K they hold only for a perfect crystal, since a real one's defects can outnumber so few carriers.", "Each mass is that of one parabolic band with as many holes and the same conductivity or Seebeck coefficient. Those are of the holes alone, and count the undoped crystal's own among them.", "The values without an axis are for grains of all orientations side by side.", "While one sign of carrier conducts, the coefficient depends on how the relaxation time changes with energy, and not on its length. The second set of values has scattering in proportion to the density of states, which in doped crystals missed measurements by more, nearly always falling short, and sometimes had the wrong sign.", "Doping only moves the Fermi level in the static crystal's bands, which is crude at 10²¹ per cm³. Phonon drag and polarons are left out, and whether the crystal can be so doped or so heated isn't calculated.", "The remaining notes are on the crystal's structure and ground state.", "The ground state's two gaps alone don't show whether spin–orbit coupling has inverted the bands.", "Without spin–orbit coupling, the gap in r²SCAN+rVV10 of a compound of Pb, Bi or Po can be far wider than the real one, as it is in PbTe and Bi₂Te₃.", "With spin–orbit coupling a gap in r²SCAN+rVV10 is usually too narrow, unless the bands are inverted, so it needn't be nearer the real one than the gap without."], "caution": "Some of these results are doubtful; see the notes after them.", "values": {"net_doping_per_cm3": [1e+18, 1e+19, 1e+20, 1e+21], "seebeck_coefficient_microvolt_per_K": {"300 K": [476, 294, 184, 76], "600 K": [139, 461, 296, 138], "900 K": [-64, 154, 349, 181]}, "seebeck_coefficient_with_scattering_by_density_of_states_microvolt_per_K": {"300 K": [358, 171, 39, 40], "600 K": [-291, 221, 137, 57], "900 K": [-240, -229, 130, 86]}, "seebeck_coefficient_by_axis_microvolt_per_K": {"a": {"300 K": [475, 292, 177, 74], "600 K": [67, 449, 288, 132], "900 K": [-121, 84, 338, 175]}, "c": {"300 K": [482, 303, 209, 84], "600 K": [503, 499, 319, 152], "900 K": [387, 470, 377, 194]}}, "conductivity_over_relaxation_time_1e18_per_ohm_m_s": {"300 K": [0.044, 0.43, 4.0, 35], "600 K": [0.092, 0.38, 3.6, 31], "900 K": [0.73, 0.7, 3.1, 28]}, "conductivity_over_relaxation_time_by_axis_1e18_per_ohm_m_s": {"a": {"300 K": [0.053, 0.51, 4.7, 38], "600 K": [0.12, 0.42, 4.0, 34], "900 K": [0.98, 0.86, 3.4, 29]}, "c": {"300 K": [0.028, 0.27, 2.6, 29], "600 K": [0.045, 0.28, 2.8, 27], "900 K": [0.25, 0.38, 2.6, 25]}}, "undoped_seebeck_coefficient_microvolt_per_K": {"300 K": -329, "600 K": -147, "900 K": -86}, "undoped_seebeck_coefficient_with_scattering_by_density_of_states_microvolt_per_K": {"300 K": -590, "600 K": -338, "900 K": -238}, "undoped_seebeck_coefficient_by_axis_microvolt_per_K": {"a": {"300 K": -385, "600 K": -201, "900 K": -140}, "c": {"300 K": 108, "600 K": 300, "900 K": 369}}, "undoped_conductivity_over_relaxation_time_1e18_per_ohm_m_s": {"300 K": 0.00065, "600 K": 0.1, "900 K": 0.76}, "undoped_conductivity_over_relaxation_time_by_axis_1e18_per_ohm_m_s": {"a": {"300 K": 0.00087, "600 K": 0.14, "900 K": 1.0}, "c": {"300 K": 0.00022, "600 K": 0.033, "900 K": 0.24}}, "undoped_carriers_of_each_sign_per_cm3": {"300 K": 4000000000000000.0, "600 K": 7.6e+17, "900 K": 6.7e+18}, "fermi_level_below_the_valence_band_top_eV": {"300 K": [-0.06, 0.0, 0.09, 0.21], "600 K": [-0.21, -0.1, 0.02, 0.19], "900 K": [-0.27, -0.22, -0.06, 0.15]}, "conductivity_mass_in_electron_masses": {"300 K": [0.63, 0.65, 0.71, 0.81], "600 K": [0.76, 0.77, 0.79, 0.9], "900 K": [0.91, 0.91, 0.92, 1.0]}, "seebeck_mass_in_electron_masses": {"300 K": [0.88, 0.97, 1.8, 2.6], "600 K": [2.0, 2.1, 2.3, 2.7], "900 K": [2.5, 2.5, 2.5, 2.7]}, "highest_power_factor_over_relaxation_time_1e10_W_per_m_K2_s": {"300 K": 25, "600 K": 60, "900 K": 90}, "doping_at_that_power_factor_per_cm3": {"300 K": 5e+20, "600 K": 9e+20, "900 K": 1e+21}, "seebeck_coefficient_at_that_power_factor_microvolt_per_K": {"300 K": 119, "600 K": 145, "900 K": 181}, "gap_of_these_bands_eV": 0.38}, "structure": {"cell": {"a": 4.017, "c": 28.092}, "sites": [["Bi", "6c", 0, 0, 0.3997], ["S", "3a", 0, 0, 0], ["S", "6c", 0, 0, 0.216]], "relaxed_in": "r²SCAN+rVV10", "starting_structure": "a guess, made by putting other elements into another crystal's structure, and relaxing or resizing it with learned potentials"}, "ground_state": {"method": "r²SCAN+rVV10", "program": "dft", "energy_above_hull_meV_per_atom": 33, "magnetic_order": "none"}, "notes_on_the_results": {"notes": ["The undoped crystal's own electrons and holes change the coefficient by 10 μV/K or more up to 10¹⁹ per cm³ at 600 K and up to 10²⁰ at 900 K, and the second set's often at heavier doping and lower temperature too. Those values, of which some even have their sign reversed, hang on the gap, and on giving electrons and holes the same relaxation time. r²SCAN usually makes a gap too narrow. HSE06 gives these bands a gap of 0.61 eV.", "The bands have a gap of 0.38 eV, against a gap of 1.02 eV without spin–orbit coupling.", "Within 0.3 eV of their top, the valence bands have maxima at Γ (one valley) and at a point near k = (0.27, 0, 0.96) (6 valleys, 0.12 eV lower). Here k is in the reciprocal axes of the conventional cell. Valleys with a barrier of under 15 meV between them count as one. Where two bands cross, the interpolation can make the crossing look like a valley.", "The sums count the calculated bands' states within 1.2 eV of the band edges, with BoltzTraP2's limit on the Fermi function's argument (fd._FD_XMAX) set to 60. For the second set, our script finds the mean squared velocity at each energy in bins of 0.005 meV, on up to eight randomly shifted k-meshes.", "BoltzTraP2 interpolated the bands from 1,166 k-points that symmetry leaves distinct, and misses further points near the edges by about 1 meV. The crystal's lattice planes lie up to 9.4 Å apart, so each k-point near a band edge was put on a line of 16 across the zone, at right angles to those planes. As a check, the sums were repeated with lines of half as many, and with a Fourier series that is smoother from one line to the next, each time with other random shifts. That changes the given tables of Seebeck coefficients and conductivities by 1% or less, with a coefficient's size taken as at least 86 μV/K and at most 500.", "The highest power factor is sought among the dopings of 10¹⁷ to 10²¹ per cm³ that give the coefficient the carriers' own sign, and leave the Fermi level within 0.5 eV of the gap. At 900 K it is still rising at one of those limits.", "The remaining notes are on the crystal's structure and ground state.", "The crystal lies 33 meV per atom above another structure of this formula, a measured one (COD 9003474) in space group Pnma."]}, "run_times": {"this_property": ["r²SCAN single point, 2 runs (5 atoms): 3 s (100 k-points) and 5 s (392 k-points) on 4 vCPUs (AMD EPYC).", "r²SCAN single point with band energies, 2 runs (5 atoms, 100 k-points): 4 s (bands at 4 k-points) and 6 s (bands at 50 k-points) on 4 vCPUs (AMD EPYC).", "r²SCAN+SOC single point with band energies, 2 runs (5 atoms, 100 k-points): 5 s (bands at 48 k-points) and 13 s (bands at 131 k-points) on 16 vCPUs (AMD EPYC).", "r²SCAN+SOC single point with band energies (5 atoms, 100 k-points, bands at 34 k-points): 15 s on 4 vCPUs (AMD EPYC).", "r²SCAN+SOC single point with band energies, 4 runs (5 atoms, 100 k-points): from 33 s (bands at 247 k-points) to 90 s (bands at 246 k-points) on 4 vCPUs (Intel Xeon), summing to 4.0 min.", "BoltzTraP2, band interpolation and Boltzmann transport, 3 runs (5 atoms, 4 bands): from 10 s (590 irreducible k-points) to 14 s (1,166 irreducible k-points) on 4 vCPUs (AMD EPYC), summing to 37 s.", "BoltzTraP2, band interpolation and search for valleys (5 atoms, 4 bands, 185 irreducible k-points): 3 s on 4 vCPUs (AMD EPYC).", "Together these used 26 vCPU-minutes."]}}